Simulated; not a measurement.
{"formula": "CaYIn2", "space_group": "P4/mmm", "property": "electric field gradients and quadrupole couplings", "method": {"name": "r²SCAN", "program": "dft", "known_error": "In our tests on 74 crystals, 83 quadrupole couplings of various elements lay typically 10% from the measured ones, and within 25% four times in five, though small ones can be far off."}, "notes": ["The gradients are for atoms at rest. Vzz is the tensor's principal value of largest size. A coupling is the size of eQVzz/h, for the isotope's tabulated quadrupole moment Q (Stone, IAEA, INDC(NDS)-0833, 2021).", "Spin–orbit coupling is left out, which can move the gradients at and beside In. In our tests it moved some heavy elements' by next to nothing, and Bi's in Bi₂Se₃ by over half."], "caution": "Some of these results are doubtful; see the notes after them.", "structure": {"cell": {"a": 5.391, "c": 3.747}, "sites": [["Ca", "1a", 0, 0, 0], ["Y", "1c", 0.5, 0.5, 0], ["In", "2e", 0, 0.5, 0.5]], "relaxed_in": "r²SCAN", "starting_structure": "a calculated one from the Alexandria database"}, "values": {"sites": {"Ca": {"Vzz_1e21_V_per_m2": 0.68, "asymmetry": 0.0, "isotope": "43Ca", "quadrupole_coupling_size_MHz": 0.666, "highest_NQR_line_MHz": 0.143}, "Y": {"Vzz_1e21_V_per_m2": -1.98, "asymmetry": 0.0}, "In": {"Vzz_1e21_V_per_m2": -4.16, "asymmetry": 0.88, "Vzz_axis": "at right angles to c", "isotope": "115In", "quadrupole_coupling_size_MHz": 77.7, "highest_NQR_line_MHz": 12.1}}}, "ground_state": {"method": "r²SCAN", "program": "dft", "energy_above_hull_meV_per_atom": 11, "magnetic_order": "none"}, "notes_on_the_results": {"notes": ["By Löwdin's projections, In's p orbital along the axis of Vzz holds 0.82 electrons, and the two across it 0.78 each on average. These counts move charge from anions to cations, so they compare only between sites with like neighbours, and to about 0.03 electron. In our tests an imbalance of under 0.2 electron followed the gradient poorly.", "At Ca and Y, a coarser mesh of k-points may change the gradient by up to a quarter, or by 0.04 × 10²¹ V/m² where it is small.", "Where the asymmetry is near 1, Vzz's sign and axis say little."]}, "run_times": {"this_property": ["r²SCAN single point with electric field gradients (4 atoms, 9,000 k-points): 16 s on 16 vCPUs (AMD EPYC).", "r²SCAN single point with electric field gradients (4 atoms, 3,564 k-points): 20 s on 4 vCPUs (AMD EPYC).", "r²SCAN single point (4 atoms, 1,944 k-points): 16 s on 4 vCPUs (AMD EPYC).", "Together these used 6.7 vCPU-minutes."]}}